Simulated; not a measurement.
{"formula": "Sc2GeTe4", "space_group": "C2/m", "property": "point defect", "of": {"defect": "Mg on Sc's site"}, "method": {"name": "HSE06 supercell at one k-point, with the atoms held where r²SCAN+rVV10 left them after a search in PBEsol, and corrected for its size", "program": "VASP 6.6.1, with our DFT code for the band gap and the permittivities, and pydefect 0.10.1 for the correction"}, "notes": ["Charges from +1 to −1 were calculated, in a supercell of 56 atoms whose images lie 11.0 Å apart. There, at one mean-value k-point, away from Γ, VASP relaxed eight defect structures with PBEsol, and then, with r²SCAN+rVV10, the best at each charge that the defect held. A relaxation stops, often at its first step in the second functional, once it is predicted to gain under 4 meV more in the first or 8 meV in the second, and that gain is counted. One that runs out of steps may have up to 50 meV left. The size correction (after Kumagai and Oba) uses a static permittivity of 24 to 72 by axis.", "Only the nearest neighbours are listed, so longer bonds may be left out.", "A shallow level's depth isn't the hybrid's own, since the model takes its mass and permittivity from the study in r²SCAN.", "The remaining notes are on the crystal's structure and ground state.", "With spin–orbit coupling a gap in r²SCAN+rVV10 is usually too narrow, so it needn't be nearer the real one than the gap without."], "caution": "Some of these results are doubtful; see the notes after them.", "structure": {"cell": {"a": 15.418, "b": 4.139, "c": 7.21, "beta": 116.27}, "sites": [["Sc", "4i", 0.2596, 0, 0.2782], ["Ge", "2a", 0, 0, 0], ["Te", "4i", 0.1211, 0, 0.4554], ["Te", "4i", 0.3653, 0, 0.0242]], "relaxed_in": "r²SCAN+rVV10", "starting_structure": "a calculated one from the Alexandria database"}, "values": {"host_band_gap_eV": 0.8, "stable_charges": [0, -1], "transition_levels": [{"charges": "0/-1", "above_valence_band_eV": 0.0, "below_conduction_band_eV": 0.8, "kind": "shallow acceptor"}]}, "ground_state": {"method": "r²SCAN+rVV10", "program": "our DFT code", "energy_above_hull_meV_per_atom": 52, "magnetic_order": "none"}, "notes_on_the_results": {"notes": ["VASP then ran HSE06 on two of the defect's structures and on the perfect cell, with the atoms held. Those are the states that were stable in r²SCAN or might become so, and the hybrid hasn't tested any other charge. The valence-band top is the perfect cell's highest level, moved by r²SCAN's step from its k-point to the true top, and the gap of 0.8 eV is HSE06's by our DFT code. These values leave out spin–orbit coupling, which narrows the ground state's gap by 0.12 eV.", "As the Fermi level rises through the gap, the defect's charge goes from 0 to −1. (0/−1) is shallow: no deeper state of its hole was found, and a hydrogen-like model with a calculated band mass of 0.59 free-electron masses binds it by under 0.01 eV. No positive state was found to be stable in the gap.", "Counting from the valence-band top, the study from r²SCAN+rVV10's energies, in the same gap, has (0/−1) shallow, under 0.01 eV from the valence-band top by a hydrogen-like model.", "At a charge of −1, it has 6 Te at 2.87 to 3.08 Å, where Sc had 6 Te at 2.87 to 3.00 Å.", "In HSE06 some of the charge is in a band at a charge of 0, so that state is left out.", "These further numbers aren't settled. A state at a charge of 0 isn't counted, since some of the charge is in a band. If it is counted, then by HSE06's own states, at 0 and −1, (0/−1) lies 0.00 eV inside the valence band. The energy of so spread a hole depends on the cell. At its one k-point, the perfect crystal's highest filled level lies 0.21 eV below the valence-band top, and the hole gains up to 0.08 eV by exchange with itself.", "The remaining notes are on the crystal's structure and ground state.", "In r²SCAN+rVV10, a gap as narrow as this crystal's is often half the real one, or less."], "on_the_method": {"known_error": "Only two deep acceptors' levels were checked, which were 0.06 and 0.13 eV deeper than measured."}}, "run_times": {"this_property": ["Our DFT code, r²SCAN single point, 2 runs (7 atoms): 8 s (48 k-points) and 14 s (200 k-points) on 4 vCPUs.", "Our DFT code, r²SCAN single point with band energies, 3 runs (7 atoms, 135 k-points): from 15 s (bands at 205 k-points) to 39 s (bands at 52 k-points) on 4 vCPUs, summing to 74 s.", "Our DFT code, HSE06 single point with band energies (7 atoms, 80 k-points, bands at 5 k-points): 1.9 min on 16 vCPUs (AMD EPYC).", "Our DFT code, r²SCAN single point with band energies (7 atoms, 108 k-points, bands at 4 k-points): 11 s on 4 vCPUs (AMD EPYC).", "Our DFT code, r²SCAN DFPT Γ-point phonons, permittivity and Born charges with their ground state (7 atoms, 135 k-points, 525-point k-mesh for the density and further k-points of its own for the field's response): 1.7 min on 16 vCPUs (Intel Xeon).", "pydefect, finite-size charge corrections, 8 runs: 2 to 3 s each on 4 vCPUs, summing to 19 s.", "Its runs, timed or not, include those on the perfect crystal, and the semilocal search for the defect's structures."]}}